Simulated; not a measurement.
{"material": "amorphous Zr₄₁Hf₃₃La₂₆ oxynitride with 14% N", "family": "amorphous high-κ oxides", "design": {"base": "Zr", "second": "Hf", "second_percent": 33, "third": "La", "third_percent": 26, "fourth": null, "fourth_percent": 0, "nitrogen": 14}, "nominal_atomic_percent": {"Hf": 12.01, "La": 9.46, "N": 8.9, "O": 54.7, "Zr": 14.92}, "method": "One cell of this glass, which learned potentials quenched from the melt and DFT then relaxed. One cell's values scatter about the glass's. Springs kept the hot anions from pairing. So fast a quench leaves more disorder than a real glass has, and the composition may really crystallise or unmix. VASP then calculated the cells in r²SCAN+rVV10 at one k-point, without spin. A cell counts as relaxed if no force is over 0.15 eV/Å. A learned potential proposes how the ions follow a strain or a field, and directions in which it slides are pinned. That can leave one cell's modulus a fifth too high. The moduli are Voigt's averages, an upper bound. Neighbours are counted within 1.32 times the cation's usual distance to its three nearest anions, and their means are over the cations. The mean bond length averages each kind of bond's median. The formation energy is from the elements' crystals and molecules, whose runs had their own cutoff and k-meshes, with no correction. The electrons' responses are plain r²SCAN's. The spectrum is of independent electrons on a finer mesh, with the empty bands raised by HSE06's shift. Tauc's line is fitted where α is 30,000 to 200,000 per cm, and no gap is given where it ends well below the cells' lowest transitions. The index is at 633 nm, from ε∞ in a finite field, with that spectrum's dispersion.", "check_against_measurements": {"summary": "Against measurements on dense films and bulk glasses of oxides and oxynitrides, this method's mean error, and its root-mean-square error in a change, were: density 1% low and 5% (45 cases); Young's modulus 18% low and 21% (29 cases); index 1% high and 3% (34 cases); dielectric constant κ 3% low and 37% (76 cases); Tauc gap 13% low and 23% (31 cases, and 1 with no value). Over amorphous materials of all sorts, they were 1% high and 2% for 50 bond lengths, and 1% high and 13% for 53 coordination numbers. No formation energy or thermal conductivity was compared.", "properties": {"density": {"bar": "met", "least_change_taken_as_resolved": "12%"}, "Young's modulus": {"bar": "missed, with an error in a change of 21% (23% among films), against a bar of 11% and 64% for predicting no change", "least_change_taken_as_resolved": "26%"}, "refractive index": {"bar": "missed, with an error in a change of 4.1% among films, against a bar of 3.5% and 19% for predicting no change", "least_change_taken_as_resolved": "7%"}, "dielectric constant κ": {"bar": "missed, with an error in a change of 37% (45% among films), against a bar of 15% and 90% for predicting no change", "least_change_taken_as_resolved": "57%"}, "Tauc gap": {"bar": "missed, with an error in a change of 23%, against a bar of 9% and 39% for predicting no change", "least_change_taken_as_resolved": "26%"}, "mean bond length": {"bar": "missed, with an error in a change of 2.7% among films, against a bar of 2% and 22% for predicting no change", "least_change_taken_as_resolved": "4%"}, "mean coordination number": {"bar": "missed, with an error in a change of 13% (15% among films), against a bar of 10% and 69% for predicting no change", "least_change_taken_as_resolved": "17%"}}}, "known_limit": "In the comparison with measurements, five of nine films with much La or Zr had a calculated κ of 1.6 to 1.8 times the measured one, though two of LaLuO₃ had a third too little. So a rise in κ that comes from adding either may not be real.", "atoms_in_the_cell": {"Hf": 11, "La": 10, "N": 8, "O": 53, "Zr": 14}, "density_g_per_cm3": 7.12, "youngs_modulus_gpa": 128.78, "mean_coordination": 6.571, "mean_bond_length_angstrom": 2.266, "formation_energy_ev_per_atom": -3.43, "static_dielectric_constant": 26.207, "refractive_index": 2.257, "tauc_gap_ev": 3.769, "bulk_modulus_gpa": 118.922, "shear_modulus_gpa": 48.798, "electronic_dielectric_constant": 4.871, "hse06_gap_between_levels_at_gamma_ev": 3.742, "failures": [], "structure_from_the_learned_potential": {"cubic_cell_side_angstrom": 10.933, "positions_angstrom": {"Hf": [[9.138, 2.328, 1.951], [9.581, 5.706, 8.428], [1.097, 3.517, 7.34], [0.059, 6.859, 5.713], [10.743, 4.302, 10.9], [3.118, 6.644, 5.062], [2.047, 6.265, 2.048], [4.812, 6.572, 0.727], [3.008, 3.311, 10.678], [5.104, 0.684, 10.618], [7.858, 4.52, 4.938]], "La": [[9.669, 1.339, 6.033], [1.163, 3.526, 3.685], [5.005, 9.421, 6.605], [2.625, 6.419, 8.548], [9.4, 6.132, 2.477], [8.184, 10.149, 1.549], [1.615, 0.609, 1.14], [0.903, 9.718, 7.629], [6.536, 0.978, 4.256], [6.313, 6.338, 7.648]], "N": [[1.264, 6.618, 4.053], [3.488, 5.17, 3.418], [7.238, 10.737, 6.467], [4.928, 2.65, 0.423], [3.03, 5.332, 0.274], [2.953, 10.698, 6.88], [6.483, 7.694, 1.305], [8.867, 3.865, 0.56]], "O": [[0.027, 3.232, 5.697], [5.157, 7.136, 9.787], [5.845, 4.893, 1.234], [9.346, 1.03, 0.267], [7.723, 2.587, 5.692], [8.7, 8.308, 3.148], [0.511, 10.592, 10.023], [0.676, 1.499, 7.844], [7.333, 1.507, 2.047], [1.446, 8.184, 9.36], [5.118, 0.06, 8.568], [6.723, 10.209, 10.522], [7.005, 7.89, 5.656], [6.661, 1.83, 9.542], [9.604, 7.415, 7.401], [4.436, 10.686, 4.596], [0.503, 5.539, 7.314], [2.609, 2.364, 6.296], [10.641, 6.142, 10.133], [6.219, 9.802, 3.044], [0.514, 7.417, 1.45], [9.483, 5.804, 4.884], [0.636, 0.148, 5.209], [2.885, 4.935, 6.179], [0.874, 2.537, 10.672], [10.263, 8.803, 5.408], [5.965, 4.633, 6.104], [9.116, 0.138, 3.846], [3.434, 7.785, 1.717], [4.262, 7.158, 6.946], [3.187, 1.186, 9.968], [2.166, 10.25, 3.279], [7.949, 6.353, 9.476], [5.754, 3.252, 3.921], [4.125, 10.699, 1.21], [1.814, 7.729, 6.462], [6.217, 4.319, 9.035], [2.727, 3.616, 8.659], [8.26, 4.705, 7.159], [0.481, 4.806, 1.831], [10.481, 3.743, 8.863], [7.194, 5.847, 3.56], [10.775, 9.902, 1.679], [7.098, 8.761, 8.253], [5.129, 2.266, 6.909], [8.663, 1.816, 8.198], [2.599, 2.826, 1.686], [9.047, 8.616, 10.76], [3.412, 2.305, 3.999], [8.971, 3.654, 3.461], [4.555, 7.926, 4.229], [9.457, 10.323, 8.0], [0.093, 1.783, 2.584]], "Zr": [[0.078, 8.567, 10.847], [6.971, 3.016, 7.618], [3.513, 1.371, 7.945], [10.731, 9.923, 3.71], [7.412, 0.016, 8.553], [10.371, 1.393, 9.499], [7.122, 8.026, 10.297], [4.448, 3.637, 2.407], [6.735, 7.791, 3.552], [2.625, 0.6, 5.004], [6.715, 3.606, 10.831], [4.115, 9.494, 2.833], [4.272, 3.578, 5.492], [8.451, 8.985, 6.547]]}}, "structure_relaxed_by_dft": {"cubic_cell_side_angstrom": 10.924, "positions_angstrom": {"Hf": [[9.141, 2.33, 1.947], [9.573, 5.698, 8.433], [1.103, 3.523, 7.339], [0.057, 6.859, 5.722], [10.763, 4.306, 10.89], [3.122, 6.641, 5.072], [2.031, 6.295, 2.062], [4.795, 6.551, 0.726], [3.012, 3.312, 10.668], [5.098, 0.687, 10.612], [7.88, 4.524, 4.941]], "La": [[9.68, 1.334, 6.017], [1.149, 3.555, 3.69], [4.99, 9.408, 6.585], [2.636, 6.421, 8.57], [9.376, 6.119, 2.453], [8.173, 10.141, 1.558], [1.614, 0.62, 1.129], [0.904, 9.703, 7.628], [6.545, 0.979, 4.261], [6.318, 6.334, 7.646]], "N": [[1.257, 6.621, 4.048], [3.497, 5.193, 3.398], [7.212, 10.73, 6.454], [4.922, 2.65, 0.42], [3.009, 5.342, 0.254], [2.951, 10.674, 6.863], [6.451, 7.692, 1.313], [8.878, 3.883, 0.56]], "O": [[0.026, 3.231, 5.7], [5.148, 7.116, 9.781], [5.836, 4.884, 1.223], [9.349, 1.035, 0.262], [7.73, 2.587, 5.684], [8.697, 8.299, 3.161], [0.495, 10.581, 10.012], [0.711, 1.499, 7.851], [7.323, 1.529, 2.015], [1.449, 8.175, 9.362], [5.106, 0.05, 8.571], [6.728, 10.202, 10.513], [7.009, 7.859, 5.661], [6.652, 1.822, 9.527], [9.585, 7.401, 7.39], [4.432, 10.692, 4.574], [0.5, 5.536, 7.319], [2.61, 2.358, 6.297], [10.647, 6.145, 10.133], [6.23, 9.789, 3.053], [0.482, 7.428, 1.48], [9.485, 5.808, 4.867], [0.639, 0.143, 5.196], [2.853, 4.911, 6.149], [0.883, 2.539, 10.652], [10.259, 8.802, 5.412], [5.968, 4.601, 6.112], [9.116, 0.136, 3.836], [3.425, 7.792, 1.708], [4.257, 7.132, 6.93], [3.184, 1.197, 9.971], [2.159, 10.222, 3.268], [7.945, 6.35, 9.473], [5.729, 3.225, 3.93], [4.116, 10.696, 1.206], [1.813, 7.721, 6.456], [6.233, 4.308, 9.025], [2.728, 3.648, 8.654], [8.265, 4.706, 7.151], [0.486, 4.82, 1.824], [10.471, 3.737, 8.856], [7.179, 5.829, 3.562], [10.763, 9.902, 1.662], [7.09, 8.754, 8.244], [5.124, 2.244, 6.902], [8.657, 1.81, 8.186], [2.594, 2.829, 1.686], [9.021, 8.571, 10.797], [3.388, 2.314, 3.993], [8.985, 3.654, 3.46], [4.559, 7.924, 4.231], [9.444, 10.316, 7.986], [0.101, 1.79, 2.588]], "Zr": [[0.065, 8.564, 10.848], [6.961, 3.012, 7.604], [3.496, 1.351, 7.944], [10.739, 9.895, 3.694], [7.399, 0.016, 8.544], [10.359, 1.398, 9.481], [7.101, 8.031, 10.294], [4.438, 3.618, 2.411], [6.723, 7.774, 3.55], [2.621, 0.601, 4.99], [6.728, 3.594, 10.832], [4.113, 9.483, 2.815], [4.266, 3.565, 5.501], [8.444, 8.976, 6.529]]}}, "run_times": ["melt and quench on the learned potential PET-MAD-S 1.6 (with VASP's single points, to correct its pressure), 6 runs (96 to 99 atoms): 6,823 to 12,526 s each on 4 vCPUs (AMD EPYC).", "r²SCAN+rVV10 relaxation in VASP, 6 runs (96 to 99 atoms): 544 to 7,001 s each on 16 vCPUs (AMD EPYC, Intel Xeon).", "r²SCAN response to a field in VASP, 4 runs (96 to 99 atoms): 2,256 to 4,240 s each on 16 vCPUs (AMD EPYC).", "r²SCAN+rVV10 force constants in VASP, 4 runs (96 to 99 atoms): 776 to 1,279 s each on 16 vCPUs (AMD EPYC, Intel Xeon).", "r²SCAN+rVV10 elastic constants in VASP, 6 runs (96 to 99 atoms): 1,203 to 4,761 s each on 16 vCPUs (AMD EPYC).", "HSE06 levels in VASP, 4 runs (96 to 99 atoms): 362 to 637 s each on 16 vCPUs (AMD EPYC).", "r²SCAN optical spectrum in VASP, 4 runs (96 to 99 atoms): 834 to 1,694 s each on 16 vCPUs (AMD EPYC)."]}